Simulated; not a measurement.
{"formula": "AgAuBi6", "space_group": "R-3", "property": "orbital make-up of the electronic states", "method": {"name": "r²SCAN+rVV10, with Löwdin's projections of the states", "program": "our DFT code", "known_error": "In our tests on 61 crystals, our DFT code and VASP agreed within 0.05 eV on a centre and 1 point on a share nine times in ten, but another choice of orbitals often changes a share by 10 to 60% of itself, and typically moves a centre by 0.1 eV, or by 0.3 for an early metal's d and 0.7 for a metal's p."}, "notes": ["Our DFT code projects the states on free atoms' orbitals, made orthogonal by Löwdin's method, and our own script averages over energy, so counts and shares are approximate.", "A shell's centre is the mean energy of the middle 80% of its filled states, over all its element's atoms, and its marks are the means around their 10% and 90% points. Its count includes its share of the bonds, so a formally empty shell has one too.", "Energies are from the Fermi level, and states are counted down to −12 eV, or −17 for Bi 6s and Bi 6p. A shell may have gaps between its marks, so its centre is a mean and needn't be a level. Weight in a distant band can pull a mark far out, and the centre too.", "Densities of states are of both spins, and are converged to about 5%, except beside narrow peaks and in dips. Those at the Fermi level are averaged over about 0.1 eV, so beside a steep edge they take in its tail.", "The rest of the states lies in shells that aren't named, such as most elements' outer s, or in no orbital, as between the atoms. Most metals' empty p shells aren't projected on, so their neighbours' counts and shares take in part of that weight.", "These states are calculated without spin–orbit coupling, which would split Au 5d and Bi 6p."], "structure": {"cell": {"a": 7.176, "c": 15.365}, "sites": [["Ag", "3a", 0, 0, 0], ["Au", "3b", 0, 0, 0.5], ["Bi", "18f", 0.0042, 0.2808, 0.2506]], "relaxed_in": "r²SCAN+rVV10", "starting_structure": "a calculated one from the Alexandria database"}, "values": {"filled_shells": {"Ag 4d": {"electrons_per_atom": 9.8, "centre_eV": -5.32, "lower_mark_eV": -5.8, "upper_mark_eV": -4.5}, "Au 5d": {"electrons_per_atom": 9.6, "centre_eV": -5.05, "lower_mark_eV": -5.7, "upper_mark_eV": -3.8}, "Bi 6s": {"electrons_per_atom": 1.9, "centre_eV": -10.98, "lower_mark_eV": -12.7, "upper_mark_eV": -5.8}, "Bi 6p": {"electrons_per_atom": 3.2, "centre_eV": -2.92, "lower_mark_eV": -7.0, "upper_mark_eV": -0.6}}, "states_at_the_fermi_level_per_eV_per_atom": 0.51, "mean_states_per_eV_per_atom_in_ranges_from_the_fermi_level": {"−1.5 to 0 eV": 0.47, "−0.3 to 0 eV": 0.43, "0 to 0.3 eV": 0.55, "0 to 1.5 eV": 0.53}, "shares_at_the_fermi_level_percent": {"Bi 6p": 85, "Bi 6s": 5, "Au 5d": 2, "Ag 4d": 2, "the rest": 7}, "states_at_the_fermi_level_per_eV_per_atom_of_its_element": {"Ag 4d": 0.062, "Au 5d": 0.086, "Bi 6s": 0.031, "Bi 6p": 0.58}}, "ground_state": {"method": "r²SCAN+rVV10", "program": "our DFT code", "energy_above_hull_meV_per_atom": 126, "magnetic_order": "none"}, "notes_on_the_results": {"notes": ["Within 1.5 eV of the Fermi level the density of states, per eV and atom and averaged over about 0.1 eV, is highest (0.59) at +0.45 eV. Within 1.5 eV of the Fermi level it is lowest (0.41) at +0.75 eV."]}, "run_times": {"this_property": ["Our DFT code, r²SCAN+rVV10 single point with density of states (8 atoms, 6×6×6 k-mesh, 12×12×12 k-mesh for the density of states): 27 s on 16 vCPUs (AMD EPYC)."]}}